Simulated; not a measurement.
{"formula": "AgMg2InS4", "space_group": "I-42m", "property": "large polarons", "method": {"name": "r²SCAN, by Fröhlich's model and Feynman's solution of it, from the band masses, the Born charges and the vibrations at Γ", "program": "dft", "known_error": "In our tests on six simple semiconductors and halides, the electrons' coupling lay within 20% of the value that follows from measurements in five (listed by Devreese, arXiv:cond-mat/0004497) and was half of it in CuCl (whose measured phonon we took from memory), and holes, edges of d or f bands and compounds of Pb, Bi or Po weren't tested."}, "notes": ["Spin–orbit coupling is left out. Where an edge is made of the levels of In, other than s levels, it can change that carrier's mass severalfold, and the other values change with the mass.", "Masses are in electron masses, at the polar phonons' energy from each band edge, and α is the Fröhlich coupling. The model leaves out short-range forces, which can trap a carrier whatever its α.", "The remaining notes are on the crystal's structure and ground state.", "r²SCAN puts Cu's and Ag's filled d levels too high, so such a compound's gap is typically 0.6 to 1.1 eV too narrow, and can close."], "values": {"electron_frohlich_coupling": 0.655, "electron_polaron_binding_meV": 28, "electron_polaron_mass_m_e": 0.28, "hole_frohlich_coupling": 1.55, "hole_polaron_binding_meV": 67, "hole_polaron_mass_m_e": null, "mean_longitudinal_polar_phonon_meV": 42}, "structure": {"cell": {"a": 5.796, "c": 11.246}, "sites": [["Ag", "2a", 0, 0, 0], ["Mg", "4d", 0, 0.5, 0.25], ["In", "2b", 0, 0, 0.5], ["S", "8i", 0.2429, 0.2429, 0.3698]], "relaxed_in": "r²SCAN", "starting_structure": "a calculated one from the Alexandria database"}, "ground_state": {"method": "r²SCAN", "program": "dft", "energy_above_hull_meV_per_atom": 15, "magnetic_order": "none"}, "notes_on_the_results": {"notes": ["ε∞ is 4.83 and ε₀ is 7.46, and 1/ε∞ − 1/ε₀, as a mean over directions, is 0.0730. The longitudinal polar modes that screen most lie between 25 and 48 meV.", "Electrons, at Γ: the conductivity mass is 0.25, and α uses ⟨√m⟩² = 0.24. Summed over the polar modes, α is 0.65, and with a mean phonon of 42 meV the length √(ħ/2mω) is 19.3 Å. The polaron is bound by 27.9 meV, and its mass is 0.28.", "Holes, at Γ: the conductivity mass is 1.2, and α uses ⟨√m⟩² = 1.4, over 2 bands. Summed over the polar modes, α is 1.55, and with a mean phonon of 42 meV the length √(ħ/2mω) is 8.1 Å. The polaron is bound by 66.9 meV, and its mass is 1.8. With the band's anisotropy, the coupling adds to the polaron's mass, to first order, as α = 1.90 would in a round band. The bands' mixing, which is left out, would make the polaron heavier. By direction and band, the masses run from about 0.24 to 10 or more, so one mass stands for them only roughly. The band is no ellipsoid, and by a rough estimate its warping could change the polaron's mass by over a fifth. So the polaron's mass counts as no value.", "Each band within 0.12 eV of an edge is calculated out to 0.4 Å⁻¹ from it, and interpolated smoothly between the calculated directions. The conductivity mass is from the carriers' mean squared speed in those bands, by Boltzmann's weights. Their kT is set to two fifths of the phonons' energy, so that a parabolic band's current would be carried at that energy.", "For the coupling and the range of masses, a band is taken as a parabola in each direction, which understates α and the polaron's mass where it flattens further out. Where it doesn't reach the phonons' energy, the parabola is fitted where it comes nearest to that, and is rough. In the coupling, a split-off band counts by its Boltzmann factor at 300 K, or is left out if it's over 0.04 eV away and flat in some direction. A polaron's mass is the conductivity mass times the factor that Feynman's whole solution gives for the ellipsoid that best fits its band."]}, "run_times": {"this_property": ["r²SCAN DFPT Γ-point phonons, permittivity and Born charges with their ground state (8 atoms, 75 k-points, 144-point k-mesh for the field's response in a reduced basis): 2.7 min on 16 vCPUs (AMD EPYC).", "r²SCAN single point with band energies, 2 runs (8 atoms, 75 k-points): 18 s (bands at 49 k-points) and 37 s (bands at 169 k-points) on 4 vCPUs (Intel Xeon).", "Together these used 47 vCPU-minutes."]}}